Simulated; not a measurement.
{"formula": "Bi3TeCl7", "space_group": "P3m1", "property": "refractive index and optical absorption", "method": {"name": "r²SCAN+rVV10 by independent particles, moved to HSE06's gap, without excitons, local fields, phonons or spin–orbit coupling", "program": "dft", "known_error": "In our tests on 54 crystals with direct gaps over 1.2 eV, it missed the refractive index measured below the gap by 3% on average, while Abbe numbers were about a quarter too high, and absorption near the edge was often only half the measured."}, "notes": ["Local fields would lower the index and the absorption most for light polarised perpendicular to its layers. In our tests on four layered semiconductors, that index less the one within the layers was 0.2 to 0.6 too high, so a large birefringence may be half the real one, and a small one many times too small or of the wrong sign. If p, d or f levels of Bi and Te form a band edge, spin–orbit coupling mixes them, which can brighten a weak or forbidden transition, though not one that parity forbids.", "The onsets share the error of HSE06's gap. In our tests on 56 compounds of Tl, Pb or Bi, HSE06 without spin–orbit coupling missed the measured gap by 0.5 eV on average, and was usually too wide.", "The remaining notes are on the crystal's structure and ground state.", "Without spin–orbit coupling, the gap in r²SCAN+rVV10 of a compound of Pb, Bi or Po can be far wider than the real one, as it is in PbTe and Bi₂Te₃.", "With spin–orbit coupling a gap in r²SCAN+rVV10 is usually too narrow, so it needn't be nearer the real one than the gap without."], "caution": "Some of these results are doubtful; see the notes after them.", "structure": {"cell": {"a": 8.133, "c": 6.244}, "sites": [["Bi", "3d", 0.165, 0.835, 0], ["Te", "1a", 0, 0, 0.3044], ["Cl", "1b", "1/3", "2/3", 0.7227], ["Cl", "3d", 0.4912, 0.5088, 0.2367], ["Cl", "3d", 0.8358, 0.1642, 0.7637]], "relaxed_in": "r²SCAN+rVV10", "starting_structure": "a calculated one, made by putting other elements into a structure from the Materials Project or the Crystallography Open Database and relaxing it with the learned potential PET-OMat"}, "values": {"refractive_index_at_long_wavelengths": 2.28, "electronic_permittivity": 5.18, "refractive_index_at_589_nm": 2.43, "refractive_index_at_589_nm_by_polarisation": {"across c": 2.46, "along c": 2.36}, "birefringence_at_long_wavelengths": 0.072, "birefringence_at_589_nm": 0.095, "abbe_number": 11, "onset_of_direct_absorption_at_1_per_μm_eV": 3.44, "onset_above_band_gap_eV": 0.38, "onset_of_direct_absorption_at_10_per_μm_eV": 3.55, "direct_absorption_at_589_nm_per_μm": 0, "efficiency_of_an_ideal_solar_cell_0.5_μm_thick_by_direct_absorption_percent": 1.3}, "ground_state": {"method": "r²SCAN+rVV10", "program": "dft", "energy_above_hull_meV_per_atom": 47, "magnetic_order": "none"}, "notes_on_the_results": {"notes": ["Every transition is moved up by 0.46 eV, which makes the least direct gap 3.44 eV, as in HSE06. The band gap in HSE06 is 3.06 eV, and without phonons nothing is absorbed between the two.", "The transition across r²SCAN+rVV10's least direct gap, at A, is weak: its Kane energy 2|p|²/m is 0.28 eV, as a mean over polarisations (0.00 across c and 0.85 along c). The first transition at that point whose mean Kane energy is 1 eV or more lies 0.06 eV higher.", "Up to 10 eV, the mean ε₂, smoothed by 0.1 eV, has peaks of 10 at 4.8 eV, 10 at 5.5 eV and 2.0 at 8.1 eV.", "Sunlight (AM1.5G) offers 1.6 mA/cm² above the band gap of 3.06 eV, of which a film 500 nm thick on a mirror, with no reflection at its front, absorbs 0.5 by direct transitions. With only the radiative loss of a perfect absorber with that gap, a film's efficiency would be 1.3%. With so indirect a gap a real film also absorbs with a phonon's help, as silicon does, and could be far more efficient.", "Spin–orbit coupling, which is left out, narrows the least direct gap by 0.94 eV, and may move the onsets by as much. The Abbe number would be lower, with the edge so near to blue light. A solar cell's efficiency could be far from this one."]}, "run_times": {"this_property": ["HSE06 single point with band energies (11 atoms, 36 k-points, bands at 4 k-points): 45 s on 16 vCPUs (Intel Xeon).", "r²SCAN+rVV10 single point with independent-particle optics (11 atoms, 60 k-points, 117 bands, k·p interpolation between the k-points): 65 s on 4 vCPUs (Intel Xeon).", "r²SCAN+rVV10 single point with independent-particle optics (11 atoms, 60 k-points, 1 k-point for the optics, 26 empty bands): 52 s on 4 vCPUs (Intel Xeon).", "Together these used 20 vCPU-minutes."]}}